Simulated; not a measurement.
{"formula": "Ba2Ge5Si3O18", "space_group": "P-6", "property": "relaxed structure and formation energy", "method": {"name": "r²SCAN", "program": "dft", "known_error": "On oxides and halides in our tests, it missed measured formation enthalpies by 0.07 eV per atom and volumes by 1% on average. Its competing phases and elements may have used any of our builds. Put on one zero, their energies agreed within 0.13 meV per atom in nine of ten, but about one magnetic run in fifty ended in another state."}, "notes": ["A learned potential took the relaxation's first steps, and DFT finished it. No distortion of lower symmetry was looked for, except any that an order of spins or orbitals brings, so the crystal may be unstable against one.", "The hull is built from a list of measured and predicted phases of these elements, in the same method. Most of those were relaxed by a learned potential and then loosely by DFT, which in a few left the potential's cell as it was.", "A label such as Ge1 counts that element's sites, in the structure's order.", "Our list of phases has no other structure of this formula, so none was compared.", "The relaxed crystal is itself among the listed phases, one from the Materials Project.", "The gap in r²SCAN is typically 20 to 30% too narrow, by our tests."], "structure": {"cell": {"a": 6.692, "c": 9.763}, "sites": [["Ba", "2g", 0, 0, 0.2532], ["Ge", "2h", "1/3", "2/3", 0.2579], ["Ge", "3j", 0.4496, 0.0247, 0], ["Si", "3k", 0.457, 0.4153, 0.5], ["O", "3j", 0.3845, 0.2518, 0], ["O", "3k", 0.4105, 0.1481, 0.5], ["O", "6l", 0.0987, 0.6666, 0.3628], ["O", "6l", 0.1152, 0.4237, 0.1487]], "relaxed_in": "r²SCAN", "before_relaxation": {"source": "a calculated one from the Materials Project", "space_group": "P-6", "cell": {"a": 6.772, "c": 9.86}, "sites": [["Ba", "2g", 0, 0, 0.2513], ["Ge", "2h", "1/3", "2/3", 0.2583], ["Ge", "3j", 0.4521, 0.0239, 0], ["Si", "3k", 0.4575, 0.4151, 0.5], ["O", "3j", 0.3829, 0.2488, 0], ["O", "3k", 0.4106, 0.148, 0.5], ["O", "6l", 0.0971, 0.6664, 0.3628], ["O", "6l", 0.1153, 0.4232, 0.1483]]}}, "values": {"formation_energy_eV_per_atom": -2.473, "energy_above_hull_meV_per_atom": 12, "cohesive_energy_eV_per_atom": 5.64, "band_gap_eV": 4.15, "gap_is_direct": false, "least_direct_gap_eV": 4.34, "density_g_per_cm3": 4.43, "volume_Å3_per_atom": 13.52, "magnetic_order": "none", "dimensions_of_bonding": 3, "is_polar": false, "nearest_neighbours_Å": {"Si–O": 1.61, "Ge–O": 1.73, "Ba–O": 2.74}, "neighbours": {"Ba": "12 O (6 at 2.74 to 2.83 and 6 at 3.35 to 3.41 Å)", "Ge1": "6 O (3 at 1.87 and 3 at 1.88 Å) [GeO₆ octahedron, angles 85 to 93°]", "Ge2": "4 O (2 at 1.73, 1 at 1.75 and 1 at 1.78 Å) [GeO₄ tetrahedron, angles 99 to 115°]", "Si": "4 O (2 at 1.61, 1 at 1.64 and 1 at 1.66 Å) [SiO₄ tetrahedron, angles 104 to 113°]", "O1": "2 Ge at 1.75 and 1.78 Å (129° apart) and 2 Ba at 3.35 Å", "O2": "2 Si at 1.64 and 1.66 Å (133° apart) and 2 Ba at 3.41 Å", "O3": "1 Si at 1.61 Å, 1 Ge at 1.87 Å (Si–O–Ge 137°) and 1 Ba at 2.83 Å", "O4": "2 Ge at 1.73 and 1.88 Å (131° apart) and 1 Ba at 2.74 Å"}, "shortest_distances_of_other_pairs_Å": {"Si–Si": 3.02, "Ge–Ge": 3.18, "Ge–Si": 3.24, "Ba–Si": 3.79, "Ba–Ge": 3.83}, "lowest_mixture_of_other_formulas": [{"formula": "BaGe4O9", "space_group": "P321", "share_of_atoms": 0.5, "formation_energy_eV_per_atom": -2.097, "structure_is_from": "the Materials Project"}, {"formula": "BaGeSi3O9", "space_group": "P-6c2", "share_of_atoms": 0.5, "formation_energy_eV_per_atom": -2.873, "structure_is_by_analogy": true}], "energy_above_that_mixture_meV_per_atom": 12}, "notes_on_the_results": {"notes": ["Through its 12 O, Ba shares faces with 2 Ba, edges with 6 Ge and 3 Si, and corners with 3 Ge and 3 Si. Through its 6 O, Ge1 shares edges with 3 Ba, and corners with 3 Ge (Ge–O–Ge 131°) and 3 Si. Through its 4 O, Ge2 shares edges with 2 Ba, and corners with 2 Ba and 4 Ge (Ge–O–Ge 129 to 131°). Through its 4 O, Si shares edges with 2 Ba, and corners with 2 Ba, 2 Ge and 2 Si (Si–O–Si 133°).", "The formation energy is relative to bcc Ba, diamond Ge, diamond Si and O₂ molecules.", "No moments survive from a start with parallel spins.", "The band gap is indirect, from M to Γ. The least direct gap lies at Γ."]}, "run_times": {"relaxation_and_ground_state": ["The learned potential PET-MAD, first guess at the structure, which DFT may not use (28 atoms): 15 s on 4 vCPUs (AMD EPYC).", "r²SCAN single point, 2 runs (28 atoms): 45 s (144 k-points) and 66 s (48 k-points, spin-polarised) on 4 vCPUs (Intel Xeon).", "r²SCAN relaxation (28 atoms, 48 k-points, 6 steps): 20 s on 4 vCPUs (Intel Xeon 6975P-C).", "r²SCAN single point with band energies (28 atoms, 48 k-points, bands at 38 k-points): 16 s on 16 vCPUs (Intel Xeon).", "r²SCAN single point with band energies (28 atoms, 48 k-points, bands at 15 k-points): 34 s on 4 vCPUs (Intel Xeon Platinum 8259CL).", "Together these used 16 vCPU-minutes."]}}